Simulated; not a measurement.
{"defect": "Hf in place of Si", "place": "1.2 Å into the amorphous SiO₂ from interface 2, orthorhombic Hf₀.₅Zr₀.₅O₂(100) over amorphous SiO₂", "stack": "orthorhombic Hf₀.₅Zr₀.₅O₂(100) on amorphous SiO₂", "series": ["Hf on the Si site of amorphous SiO₂ in a stack of orthorhombic Hf₀.₅Zr₀.₅O₂(100) on amorphous SiO₂, by its depth at interface 2, orthorhombic Hf₀.₅Zr₀.₅O₂(100) over amorphous SiO₂"], "model": "The clean cell has 261 atoms and is 11.3 × 11.3 Å in the plane. It repeats 13 Å of orthorhombic Hf₀.₅Zr₀.₅O₂ and 13 Å of amorphous SiO₂, with no vacuum. The periodic stack has 13 Å of orthorhombic Hf₀.₅Zr₀.₅O₂(100), at its own lattice, and 13 Å of amorphous SiO₂, with two abrupt interfaces and no hydrogen. The crystal's longest axis is normal to the interfaces, so it is polarised along them, and not across them. The glass was melted and quenched between the crystal's faces, with springs to keep the crystal whole, on the learned potential NEP89, and then annealed on the learned potential PET-MAD, while a restraint kept the layers from polarising along the normal. This one was chosen from 8 that r²SCAN relaxed, by their energies, gaps, built-in fields and odd coordinations. It was made with Hf, of which Zr then replaced half, in an ordered pattern. r²SCAN aged it by keeping whichever of 252 local disturbances lowered it, and relaxed its atoms and its period. It is one model of many possible local structures.", "method": "Plane-wave PAW DFT in our DFT code, with waves that fade out about a cutoff of 510 eV and end at 561, the one k-point (¼, ¼, ¼) and 0.01 eV of Gaussian smearing. The meta-GGA r²SCAN and the screened hybrid HSE06 each relaxed all the atoms, at a fixed lattice. The learned potential PET-MAD, which knows no charge, relaxed 86 starts near this site and proposed 22 forms. Rough neutral single points, and then the relaxed states' orbitals, suggested which charges could be stable with the Fermi level between about -0.5 and 7.0 eV on HSE06's scale below. No charge past ±4 was tried, nor past ±2 in a cell that differs from the clean one only by an O atom or an added H. r²SCAN relaxed the likeliest forms, and some that were built by rule, with the charge +4, +3, +2, +1, 0 or −1. In each charge that it held, it also relaxed any new form among the lowest two that another learned potential found from those forms and 32 or more distortions. That search had two rounds, whose starts and forms are counted together, repeats included. The second had more and other distortions, and handed up to twice as many forms to r²SCAN. HSE06 relaxed the lowest of them and further starts, with the charge +2, +1, 0 or −1. Each charge's lowest state was then solved again, in every functional, with a free spin and a search for lower electronic states. A charge counts only if it stays at the defect. Its periodic images are removed by this study's own solution of Komsa and Pasquarello's model, with a Gaussian charge and a fitted dipole between layers of calculated permittivity, lined up at the far atoms. As a check, HSE06 relaxed each state again in a cell of twice the area, without that search. A layer's band edges are calculated apart, in the same functional on a k-mesh, and lined up by the potential at its inner atoms. They are the bulk material's, and lack a thin layer's confinement, though a monolayer's are those of the lone sheet. A crystal's have r²SCAN's shift from spin–orbit coupling, which nothing else has, and a glass's lie in the tails of its bands. No energy has vibrations or temperature.", "known_errors": "Against 10 measured levels of dangling bonds at Si and SiC under SiO₂, HSE06 was 0.58 eV off on average (28% of the gap). That failed our check, as it did no better between like cases than predicting no change. On Si its +1/0 levels were on average 0.31 eV too low (28%), and its 0/−1 levels 0.13 eV too high (12%). On SiC those of a C adatom over a second-layer C, which may not be the measured centre, were 2.01 eV too high (62%). Against 46 measured levels of main-group defects in bulk crystals, placed in the middle of such stacks' channels, HSE06 gave a value for 43, and was 0.13 eV off on average (7% of the gap). That missed our marks, but beat predicting no change between like cases. Against 24 measured levels of transition metals placed likewise, HSE06 was 0.18 eV off on average (13% of the gap). That passed our check. Against 9 measured levels in insulators, which are less surely assigned, HSE06 gave a value for 7, and was 0.54 eV off on average (8% of the insulator's calculated gap), mostly too low. That missed our marks, but beat predicting no change between like cases. Against 36 measured valence offsets at insulators, HSE06 was 0.73 eV off on average (36% of their size), mostly too low. That missed our marks, but beat predicting no change between like cases. HSE06's isotropic hyperfine couplings were a median of 22% from 9 measured ones. That missed our marks, but beat predicting no change between like cases. A 4×4 k-mesh moved r²SCAN's formation energies of seven defects by up to 0.03 eV (about 1%) in a stack on Si that is 12 Å wide, and a Si vacancy's by 0.18 eV (about 5%) in one of 11 Å. The search for forms had one round unless the method says two, and it can miss a lower one, above all in a glass. After one round, a harder search put some charge over 0.1 eV lower in r²SCAN in 18 of 70 random defects, by 0.55 eV on average (19% of those formation energies) and up to 1.3. After two, a third round did so in 8 of 50 others, by 0.47 eV on average (23% of those formation energies) and up to 1.0. A state with fewer than two unpaired electrons had our DFT code's light search for lower electronic states, and its standard one lowered none of 180 such states. In 139 defects, VASP's r²SCAN levels on the same structures differed by 0.02 eV on average (0.8% of the first layer's HSE06 gap).", "notes": ["In HSE06's charge +2 and +1 the defect's rebonding has left Si171 short of a bond, about 4 Å away and 0.8 Å into the amorphous SiO₂ from interface 2, orthorhombic Hf₀.₅Zr₀.₅O₂(100) over amorphous SiO₂. A carrier on such an atom counts as staying at the defect, but the place given and the model of the images don't follow it there. ", "In HSE06's charge +2 the stack's own anions have bonded to each other (O203–O216), which takes two holes. A level that makes such a bond may be the stack's own, and the search reaches it beside only some defects.", "The defect may have further levels in its own layer's wider gap, since a charge whose orbital lies in the bands of orthorhombic Hf₀.₅Zr₀.₅O₂ can't be kept on it here."], "conventions": "Edges, levels and orbitals count from each functional's own valence edge of orthorhombic Hf₀.₅Zr₀.₅O₂, where that layer comes nearest to the defect. A formation energy has the Fermi level there, and exchanges atoms with hcp Hf and Si. A solid element has its r²SCAN structure, a dense k-mesh, and no spin unless it's Cr, Mn, Fe, Co or Ni. A hybrid's energy for a metal is a doubtful zero, as the program often warned there of an unstable state, and its search lowered Co and Ni by 0.1 to 0.3 eV an atom. Atoms keep their numbers in the clean stack. The near atoms' places count from the defect's centre, with z across the layers. Each is at its periodic image nearest that, so a bond may cross the cell's edge. An IAO charge is an atom's charge in our DFT code's intrinsic atomic orbitals. A distortion includes any shift of whole layers against each other, which so small a cell can exaggerate.", "the_site_in_the_clean_stack_in_HSE06": {"atoms": [{"atom": "Si153", "bonds_angstrom": ["O 1.614", "O 1.628", "O 1.638", "O 1.641"], "bond_angles_degrees": [100.1, 101.3, 107.0, 113.0, 114.8, 119.9], "iao_charge": 1.76}]}, "band_edges_eV": {"HSE06": {"orthorhombic Hf₀.₅Zr₀.₅O₂": {"valence": 0.0, "conduction": 5.57}, "amorphous SiO₂": {"valence": -0.48, "conduction": 6.99}}, "HISS": {"orthorhombic Hf₀.₅Zr₀.₅O₂": {"valence": 0.0, "conduction": 6.44}, "amorphous SiO₂": {"valence": -0.51, "conduction": 8.03}}, "TASK": {"orthorhombic Hf₀.₅Zr₀.₅O₂": {"valence": 0.0, "conduction": 5.2}, "amorphous SiO₂": {"valence": -0.47, "conduction": 8.03}}, "r²SCAN": {"orthorhombic Hf₀.₅Zr₀.₅O₂": {"valence": 0.0, "conduction": 4.45}, "amorphous SiO₂": {"valence": -0.38, "conduction": 5.98}}, "G₀W₀ from HSE06, in the bulk crystal, on HSE06's scale, with no like correction to the defect's levels": {"known_error": "G₀W₀'s edges aren't shown to be better than the hybrids'. It has no vertex terms or vibrations, its gap of Si is 1.41 eV, or 26% over the 1.12 measured at room temperature, and a start from r²SCAN made seven crystals' gaps 6 to 15% narrower.", "orthorhombic Hf₀.₅Zr₀.₅O₂": {"valence": -0.77, "conduction": 5.62}}}, "lowest held charges as the Fermi level rises through the gap of orthorhombic Hf₀.₅Zr₀.₅O₂": {"HSE06": ["+2", "0"], "HISS": ["+2", "0"], "TASK": ["+2", "0"], "r²SCAN": ["+2", "0"]}, "charge_transition_levels": [{"charges": "+2/+1", "eV": {"HSE06": 1.44, "HISS": 2.0, "TASK": 0.79, "r²SCAN": 0.46}, "against orthorhombic Hf₀.₅Zr₀.₅O₂": {"in the gap": ["HSE06", "HISS", "TASK", "r²SCAN"]}, "in_HSE06": {"both_charges_can_be_the_lowest": false, "mass_weighted_distortion_angstrom_root_u": 9.6, "note": "The two charges differ in their bonds, so the distortion and any relaxation energy include that rebonding, which may have a barrier.", "from the edges of orthorhombic Hf₀.₅Zr₀.₅O₂, eV": {"over_valence": 1.44, "under_conduction": 4.13}, "from the edges of amorphous SiO₂, eV": {"over_valence": 1.92, "under_conduction": 5.55}, "eV in a cell of twice the area": 1.38}}, {"charges": "+2/0", "eV": {"HSE06": 1.14, "HISS": 1.66, "TASK": 0.47, "r²SCAN": 0.34}, "against orthorhombic Hf₀.₅Zr₀.₅O₂": {"in the gap": ["HSE06", "HISS", "TASK", "r²SCAN"]}, "in_HSE06": {"both_charges_can_be_the_lowest": true, "note": "The two charges differ in their bonds, so the distortion and any relaxation energy include that rebonding, which may have a barrier.", "from the edges of orthorhombic Hf₀.₅Zr₀.₅O₂, eV": {"over_valence": 1.14, "under_conduction": 4.43}, "from the edges of amorphous SiO₂, eV": {"over_valence": 1.62, "under_conduction": 5.85}, "eV in a cell of twice the area": 1.11}}, {"charges": "+1/0", "eV": {"HSE06": 0.84, "HISS": 1.32, "TASK": 0.15, "r²SCAN": 0.23}, "against orthorhombic Hf₀.₅Zr₀.₅O₂": {"in the gap": ["HSE06", "HISS", "TASK", "r²SCAN"]}, "in_HSE06": {"both_charges_can_be_the_lowest": false, "note": "The two charges differ in their bonds, so the distortion and any relaxation energy include that rebonding, which may have a barrier.", "from the edges of orthorhombic Hf₀.₅Zr₀.₅O₂, eV": {"over_valence": 0.84, "under_conduction": 4.73}, "from the edges of amorphous SiO₂, eV": {"over_valence": 1.32, "under_conduction": 6.15}, "at the fixed atoms of charge +1": {"vertical_level_eV": 2.76, "relaxation_energy_eV": 1.93}, "eV in a cell of twice the area": 0.84}}], "U = E(q+1) + E(q−1) − 2E(q), in eV, by q": {"+1": {"HSE06": -0.6, "HISS": -0.68, "TASK": -0.64, "r²SCAN": -0.23}}, "charge_states": [{"charge": "+2", "formation_energy_eV": {"HSE06": -4.01, "HISS": -5.04, "r²SCAN": -2.6}, "in_HSE06": {"net_spin_moment_mu_B": 0, "atoms": [{"atom": "Hf262", "bonds_angstrom": {"O195": 1.93, "O257": 1.996, "O230": 2.006, "O216": 2.037, "O131": 2.279}, "iao_charge": 1.64}, {"atom": "Hf9", "bonds_angstrom": {"O123": 2.051, "O248": 2.06, "O112": 2.101, "O91": 2.108, "O102": 2.201, "O188": 2.247, "O139": 2.454}, "iao_charge": 1.61, "iao_charge_in_the_clean_stack": 1.64}, {"atom": "O230", "bonds_angstrom": {"Si170": 1.777, "Hf262": 2.006, "Zr5": 2.45}, "bond_angles_degrees": [88.5, 113.8, 156.6], "iao_charge": -0.86, "iao_charge_in_the_clean_stack": -0.9}, {"atom": "Si171", "bonds_angstrom": {"O144": 1.616, "O212": 1.62, "O150": 1.632, "O251": 1.638}, "bond_angles_degrees": [95.8, 97.6, 110.1, 111.1, 117.1, 122.8], "iao_charge": 1.76, "iao_charge_in_the_clean_stack": 1.72}, {"atom": "O203", "bonds_angstrom": {"O216": 1.44, "Hf10": 2.099, "Zr5": 2.365}, "bond_angles_degrees": [96.1, 119.4, 124.3], "iao_charge": -0.4, "iao_charge_in_the_clean_stack": -0.8}], "new_bonds_angstrom": {"Zr5–O230": 2.45, "O131–Hf262": 2.28, "Si170–O230": 1.78, "O195–Hf262": 1.93, "O203–O216": 1.44, "O216–Hf262": 2.04, "O230–Hf262": 2.01, "O257–Hf262": 2.0}, "broken_bonds_angstrom": {"Hf9–O230": 3.11, "Si171–O203": 3.04}, "largest_move_of_a_host_atom_angstrom": {"within 5 Å": 1.22, "beyond": 0.32}, "included_correction_for_periodic_images_eV": 0.28, "near_atoms_angstrom": {"Hf262": [-0.18, 0.16, -0.48], "O216": [0.31, -0.6, 1.35], "O203": [-1.12, -0.51, 1.53], "O195": [1.56, -0.11, -1.28], "O230": [-0.83, 1.82, 0.44], "O257": [-1.25, -1.47, -0.91], "O131": [-1.38, 0.45, -2.39], "O139": [2.41, 0.58, 1.41], "Si163": [-2.32, -0.94, -1.97], "O123": [-0.42, 1.37, 3.17], "Zr5": [-2.24, 1.39, 2.39], "Zr3": [2.21, -1.17, 2.54], "Si179": [3.09, 0.0, -1.8], "Hf10": [-1.33, -2.36, 2.5], "Hf9": [1.29, 2.38, 2.65], "Si170": [-1.22, 3.55, 0.6], "Si158": [3.48, 1.55, 0.68], "O150": [-3.08, -2.11, 1.17], "O144": [-3.71, 0.48, 1.24], "O212": [-3.71, -0.72, -1.15], "Si171": [-3.93, -0.91, 0.45], "O248": [0.13, 3.74, 1.62], "O188": [2.85, 2.98, 1.15], "O102": [1.81, 0.69, 3.96], "O91": [0.68, 3.57, 4.28], "O112": [2.99, 2.93, 3.75], "O251": [-5.37, -1.31, 1.1]}}, "change of HSE06's formation energy in a cell of twice the area, eV": 0.02}, {"charge": "+1", "formation_energy_eV": {"HSE06": -2.57, "HISS": -3.04, "r²SCAN": -2.15}, "in_HSE06": {"net_spin_moment_mu_B": 1, "atoms": [{"atom": "Hf262", "bonds_angstrom": {"O195": 1.951, "O257": 2.02, "O216": 2.026, "O230": 2.032, "O203": 2.229, "O131": 2.513, "O139": 2.78}, "iao_charge": 1.62}, {"atom": "O203", "bonds_angstrom": {"Zr5": 2.092, "Hf10": 2.114, "Hf262": 2.229}, "bond_angles_degrees": [111.4, 118.0, 126.0], "iao_charge": -0.58, "iao_charge_in_the_clean_stack": -0.8}, {"atom": "O216", "bonds_angstrom": {"Hf262": 2.026, "Zr3": 2.139, "Hf10": 2.193}, "bond_angles_degrees": [113.9, 116.5, 126.1], "iao_charge": -0.6, "iao_charge_in_the_clean_stack": -0.86}, {"atom": "Si171", "bonds_angstrom": {"O212": 1.616, "O144": 1.625, "O150": 1.636, "O251": 1.643}, "bond_angles_degrees": [94.7, 95.5, 111.0, 113.3, 113.8, 126.8], "iao_charge": 1.76, "iao_charge_in_the_clean_stack": 1.72}], "new_bonds_angstrom": {"Zr5–O95": 2.56, "O131–Hf262": 2.51, "O139–Hf262": 2.78, "Si170–O230": 1.78, "O195–Hf262": 1.95, "O203–Hf262": 2.23, "O216–Hf262": 2.03, "O230–Hf262": 2.03, "O257–Hf262": 2.02}, "broken_bonds_angstrom": {"Si171–O203": 2.75}, "largest_move_of_a_host_atom_angstrom": {"within 5 Å": 0.75, "beyond": 0.33}, "hirshfeld_spins": {"O203": 0.49, "O216": 0.41}, "hyperfine_couplings_MHz": [{"atom": "O203", "isotope": "O-17", "isotropic": -59.3, "principal_values": [-232.9, 27.3, 27.7]}, {"atom": "O216", "isotope": "O-17", "isotropic": -49.5, "principal_values": [-194.7, 22.8, 23.4]}, {"atom": "Hf262", "isotope": "Hf-177", "isotropic": -24.5, "principal_values": [-25.6, -24.3, -23.5]}, {"atom": "O144", "isotope": "O-17", "isotropic": -7.7, "principal_values": [-20.6, -1.2, -1.1]}], "localised_orbitals": [{"eV": 2.31, "spin": "down", "filling": 0.0, "share_on_the_near_atoms": 0.86, "largest_shares": {"O203": 0.44, "O216": 0.36}}], "included_correction_for_periodic_images_eV": 0.07, "near_atoms_angstrom": {"Hf262": [0.02, 0.02, -0.19], "O216": [0.41, -1.24, 1.34], "O230": [-0.18, 1.91, 0.51], "O257": [-1.17, -1.47, -0.86], "O203": [-1.46, -0.27, 1.45], "O195": [1.62, -0.34, -1.27], "O131": [-1.26, 0.5, -2.3], "O139": [2.26, 0.58, 1.37], "Si163": [-2.21, -0.85, -1.88], "Hf10": [-1.32, -2.2, 2.29], "O123": [-0.42, 1.37, 3.21], "Zr3": [2.17, -1.24, 2.56], "Si179": [3.1, -0.09, -1.82], "Hf9": [1.23, 2.35, 2.53], "Zr5": [-2.31, 1.25, 2.61], "Si158": [3.39, 1.51, 0.65], "O212": [-3.62, -0.57, -1.09], "O150": [-3.13, -2.09, 1.11], "Si171": [-3.96, -0.84, 0.46], "O144": [-3.85, 0.53, 1.33], "O251": [-5.41, -1.31, 1.09]}}, "change of HSE06's formation energy in a cell of twice the area, eV": -0.04, "higher_forms_without_the_electronic_search": {"HSE06": [{"eV_higher": 0.05, "net_spin_moment_mu_B": 1, "new_bonds_angstrom": {"O131–Hf262": 2.67, "O139–Hf262": 2.39, "O195–Hf262": 1.93, "O203–Hf262": 2.83, "O216–Hf262": 1.94, "O230–Hf262": 2.09, "O257–Hf262": 1.98}, "broken_bonds_angstrom": {"Hf9–O139": 2.98}}], "r²SCAN": [{"eV_higher": 0.12, "net_spin_moment_mu_B": 1, "new_bonds_angstrom": {"O131–Hf262": 2.65, "O139–Hf262": 2.36, "O195–Hf262": 1.94, "O216–Hf262": 1.95, "O230–Hf262": 2.08, "O257–Hf262": 1.99}, "broken_bonds_angstrom": {"Hf9–O139": 2.97}}]}}, {"charge": "0", "formation_energy_eV": {"HSE06": -1.73, "HISS": -1.72, "r²SCAN": -1.92}, "in_HSE06": {"net_spin_moment_mu_B": 0, "atoms": [{"atom": "Hf262", "bonds_angstrom": {"O216": 1.965, "O195": 1.972, "O257": 1.988, "O230": 2.042, "O203": 2.486, "O139": 2.5, "O131": 2.758}, "iao_charge": 1.6}, {"atom": "Zr3", "bonds_angstrom": {"O136": 1.939, "O114": 1.964, "O129": 2.058, "O216": 2.071, "O139": 2.208, "O102": 2.494}, "iao_charge": 1.6, "iao_charge_in_the_clean_stack": 1.59}, {"atom": "O93", "bonds_angstrom": {"Hf8": 2.12, "Hf19": 2.122, "Zr12": 2.148}, "bond_angles_degrees": [107.5, 123.5, 128.8], "iao_charge": -0.8, "iao_charge_in_the_clean_stack": -0.81}, {"atom": "Hf9", "bonds_angstrom": {"O248": 2.03, "O123": 2.073, "O91": 2.101, "O112": 2.138, "O102": 2.163, "O188": 2.246, "O139": 2.399}, "iao_charge": 1.58, "iao_charge_in_the_clean_stack": 1.64}, {"atom": "O230", "bonds_angstrom": {"Si170": 1.8, "Hf262": 2.042, "Zr5": 2.451}, "bond_angles_degrees": [87.7, 106.6, 164.5], "iao_charge": -0.87, "iao_charge_in_the_clean_stack": -0.9}], "new_bonds_angstrom": {"Zr5–O230": 2.45, "O131–Hf262": 2.76, "O139–Hf262": 2.5, "Si170–O230": 1.8, "O195–Hf262": 1.97, "O203–Hf262": 2.49, "O216–Hf262": 1.97, "O230–Hf262": 2.04, "O257–Hf262": 1.99}, "broken_bonds_angstrom": {"Zr3–O93": 2.85, "Hf9–O230": 2.87}, "largest_move_of_a_host_atom_angstrom": {"within 5 Å": 1.1, "beyond": 0.38}, "included_correction_for_periodic_images_eV": 0.0, "near_atoms_angstrom": {"Hf262": [0.0, 0.0, 0.0], "O216": [0.3, -1.21, 1.52], "O195": [1.51, -0.26, -1.24], "O257": [-1.07, -1.43, -0.87], "O230": [-0.72, 1.83, 0.57], "O203": [-2.05, -0.38, 1.35], "O139": [2.05, 0.62, 1.29], "O131": [-1.3, 0.53, -2.38], "Si163": [-2.16, -0.82, -1.86], "O123": [-0.5, 1.29, 3.14], "Hf10": [-1.42, -2.25, 2.18], "Si179": [3.0, -0.05, -1.79], "Zr3": [2.13, -1.23, 2.49], "Zr5": [-2.37, 1.41, 2.33], "Si158": [3.26, 1.55, 0.66], "O212": [-3.5, -0.52, -1.0], "Hf9": [1.17, 2.4, 2.65], "Si170": [-1.2, 3.56, 0.62], "O248": [0.09, 3.82, 1.69], "O188": [2.71, 3.0, 1.13], "O136": [2.42, -2.98, 1.72], "O114": [0.91, -1.56, 3.99], "O102": [1.78, 0.77, 3.94], "O129": [4.07, -0.93, 3.1], "O112": [2.93, 2.95, 3.73], "O91": [0.62, 3.54, 4.32], "O93": [2.89, -3.27, 4.33], "Hf8": [3.43, -4.39, 2.62], "Hf19": [0.99, -3.12, 5.27], "Zr12": [4.58, -2.08, 4.89]}}, "change of HSE06's formation energy in a cell of twice the area, eV": -0.03, "higher_forms_without_the_electronic_search": {"HSE06": [{"eV_higher": 0.14, "net_spin_moment_mu_B": 0, "new_bonds_angstrom": {"O131–Hf262": 2.73, "O139–Hf262": 2.47, "Si170–O230": 1.64, "O195–Hf262": 1.95, "O203–Hf262": 2.61, "O216–Hf262": 1.95, "O230–Hf262": 2.0, "O257–Hf262": 1.98}, "broken_bonds_angstrom": {"Hf9–O230": 2.88, "Si170–O200": 2.55}}], "r²SCAN": [{"eV_higher": 0.11, "net_spin_moment_mu_B": 0, "new_bonds_angstrom": {"O131–Hf262": 2.7, "O139–Hf262": 2.43, "Si170–O230": 1.63, "O195–Hf262": 1.96, "O203–Hf262": 2.66, "O216–Hf262": 1.96, "O230–Hf262": 2.0, "O257–Hf262": 1.99}, "broken_bonds_angstrom": {"Hf9–O230": 2.94, "Si170–O200": 2.59}}, {"eV_higher": 0.15, "net_spin_moment_mu_B": 0, "new_bonds_angstrom": {"Zr5–O230": 2.39, "Hf7–O139": 2.19, "Hf9–O216": 2.18, "O131–Hf262": 2.54, "Si170–O230": 1.76, "O195–Hf262": 2.02, "O203–Hf262": 2.11, "O216–Hf262": 2.02, "O230–Hf262": 1.98, "O257–Hf262": 2.05}, "broken_bonds_angstrom": {"Zr3–O93": 3.0, "Hf9–O139": 3.62, "Hf9–O230": 3.11, "Hf10–O216": 3.87, "Si171–O203": 2.92}}, {"eV_higher": 0.2, "net_spin_moment_mu_B": 0, "new_bonds_angstrom": {"Zr5–O230": 2.78, "O131–Hf262": 2.78, "O139–Hf262": 2.34, "O195–Hf262": 1.97, "O216–Hf262": 1.98, "O230–Hf262": 1.96, "O257–Hf262": 2.02}}]}}], "to_add_to_HSE06's_formation_energies_eV": {"with Si from amorphous SiO₂ that is in equilibrium with the element O": -8.58}, "charges_tried_and_not_held": {"HSE06": {"−1": "an electron lay in the stack's own empty states, wholly or in part"}, "r²SCAN": {"+4": "a hole lay in the stack's own filled states, wholly or in part", "+3": "a hole lay in the stack's own filled states, wholly or in part", "−1": "an electron lay in the stack's own empty states, wholly or in part"}}, "agreement_of_the_functionals": {"formation_energies_of_one_sign": "3 of 3"}, "run_times": ["r²SCAN relaxation in our DFT code, 29 runs (261 atoms): 148 to 2,248 s each on 16 vCPUs (AMD EPYC, Intel Xeon, Intel Xeon 6975P-C, Intel Xeon Platinum 8375C).", "search of the defect's forms with the learned potential PET-MAD, 2 runs (261 atoms): 508 to 562 s each on 16 vCPUs (AMD EPYC).", "r²SCAN single point with a search for lower states in our DFT code, 5 runs (261 atoms): 239 to 350 s each on 16 vCPUs (AMD EPYC).", "r²SCAN rough single points on the proposed forms in our DFT code, 6 runs (261 atoms): 158 to 263 s each on 16 vCPUs (AMD EPYC, AMD EPYC 9755, Intel Xeon, Intel Xeon 6975P-C).", "relaxations with a learned potential, and not DFT, 4 runs (261 atoms): 6 to 22 s each on one shared H100.", "HSE06 relaxation in our DFT code, 4 runs (261 atoms): 552 to 1,249 s each on 16 vCPUs (AMD EPYC, Intel Xeon, Intel Xeon 6975P-C).", "HSE06 single point with a search for lower states in our DFT code (261 atoms): 51 s on one H200.", "HSE06 relaxation in our DFT code, 2 runs (261 atoms): 1,647 to 1,658 s each on 32 vCPUs (AMD EPYC, Intel Xeon).", "HSE06 relaxation in our DFT code, 5 runs (261 to 522 atoms): 60 to 161 s each on one H100.", "HSE06 single point with a search for lower states in our DFT code, 4 runs (261 atoms): 55 to 59 s each on one H100.", "HISS single point with a search for lower states in our DFT code, 4 runs (261 atoms): 71 to 86 s each on one H100.", "TASK single point with a search for lower states in our DFT code, 3 runs (261 atoms): 17 to 19 s each on one H100.", "TASK single point with a search for lower states in our DFT code (261 atoms): 261 s on 16 vCPUs (AMD EPYC).", "r²SCAN relaxation in our DFT code (261 atoms): 24 s on one H100.", "HSE06 relaxation in our DFT code (522 atoms): 51 s on one H200."]}